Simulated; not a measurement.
{"material": "amorphous Hf₅₀La₂₉Zr₂₁ oxynitride with 17% N", "family": "amorphous high-κ oxides", "design": {"base": "Hf", "second": "Zr", "second_percent": 21, "third": "La", "third_percent": 29, "fourth": null, "fourth_percent": 0, "nitrogen": 17}, "nominal_atomic_percent": {"Hf": 18.45, "La": 10.7, "N": 10.73, "O": 52.37, "Zr": 7.75}, "method": "One cell of this glass, which learned potentials quenched from the melt and DFT then relaxed. One cell's values scatter about the glass's. Springs kept the hot anions from pairing. So fast a quench leaves more disorder than a real glass has, and the composition may really crystallise or unmix. VASP then calculated the cells in r²SCAN+rVV10 at one k-point, without spin. A cell counts as relaxed if no force is over 0.15 eV/Å. A learned potential proposes how the ions follow a strain or a field, and directions in which it slides are pinned. That can leave one cell's modulus a fifth too high. The moduli are Voigt's averages, an upper bound. Neighbours are counted within 1.32 times the cation's usual distance to its three nearest anions, and their means are over the cations. The mean bond length averages each kind of bond's median. The formation energy is from the elements' crystals and molecules, whose runs had their own cutoff and k-meshes, with no correction. The electrons' responses are plain r²SCAN's. The spectrum is of independent electrons on a finer mesh, with the empty bands raised by HSE06's shift. Tauc's line is fitted where α is 30,000 to 200,000 per cm, and no gap is given where it ends well below the cells' lowest transitions. The index is at 633 nm, from ε∞ in a finite field, with that spectrum's dispersion.", "check_against_measurements": {"summary": "Against measurements on dense films and bulk glasses of oxides and oxynitrides, this method's mean error, and its root-mean-square error in a change, were: density 1% low and 5% (45 cases); Young's modulus 18% low and 21% (29 cases); index 1% high and 3% (34 cases); dielectric constant κ 3% low and 37% (76 cases); Tauc gap 13% low and 23% (31 cases, and 1 with no value). Over amorphous materials of all sorts, they were 1% high and 2% for 50 bond lengths, and 1% high and 13% for 53 coordination numbers. No formation energy or thermal conductivity was compared.", "properties": {"density": {"bar": "met", "least_change_taken_as_resolved": "12%"}, "Young's modulus": {"bar": "missed, with an error in a change of 21% (23% among films), against a bar of 11% and 64% for predicting no change", "least_change_taken_as_resolved": "26%"}, "refractive index": {"bar": "missed, with an error in a change of 4.1% among films, against a bar of 3.5% and 19% for predicting no change", "least_change_taken_as_resolved": "7%"}, "dielectric constant κ": {"bar": "missed, with an error in a change of 37% (45% among films), against a bar of 15% and 90% for predicting no change", "least_change_taken_as_resolved": "57%"}, "Tauc gap": {"bar": "missed, with an error in a change of 23%, against a bar of 9% and 39% for predicting no change", "least_change_taken_as_resolved": "26%"}, "mean bond length": {"bar": "missed, with an error in a change of 2.7% among films, against a bar of 2% and 22% for predicting no change", "least_change_taken_as_resolved": "4%"}, "mean coordination number": {"bar": "missed, with an error in a change of 13% (15% among films), against a bar of 10% and 69% for predicting no change", "least_change_taken_as_resolved": "17%"}}}, "atoms_in_the_cell": {"Hf": 18, "La": 11, "N": 11, "O": 52, "Zr": 8}, "density_g_per_cm3": 7.416, "youngs_modulus_gpa": 91.981, "mean_coordination": 6.162, "mean_bond_length_angstrom": 2.243, "formation_energy_ev_per_atom": -3.33, "bulk_modulus_gpa": 92.795, "shear_modulus_gpa": 34.455, "failures": [], "structure_from_the_learned_potential": {"cubic_cell_side_angstrom": 11.322, "positions_angstrom": {"Hf": [[7.986, 2.081, 3.017], [9.835, 4.382, 5.618], [11.12, 7.124, 4.058], [5.607, 10.099, 2.768], [3.087, 5.278, 2.216], [3.921, 0.443, 5.858], [3.294, 10.958, 8.921], [9.118, 6.708, 0.614], [0.97, 10.382, 6.515], [10.704, 4.508, 2.201], [3.107, 7.931, 4.802], [9.257, 8.456, 6.273], [9.563, 0.608, 6.168], [6.617, 3.037, 6.021], [4.114, 3.549, 8.043], [2.388, 10.354, 3.113], [6.068, 9.579, 6.348], [1.031, 1.324, 0.341]], "La": [[5.827, 5.86, 0.013], [7.386, 6.141, 7.927], [7.781, 6.55, 3.897], [3.427, 7.453, 8.326], [0.461, 2.023, 8.27], [0.976, 5.093, 10.534], [0.5, 1.846, 3.895], [6.684, 0.92, 8.718], [11.148, 9.187, 9.316], [4.343, 2.036, 2.93], [2.45, 4.563, 5.522]], "N": [[4.865, 10.945, 7.466], [9.912, 6.493, 5.612], [9.945, 4.852, 0.226], [7.816, 4.629, 5.922], [4.117, 9.407, 10.065], [9.976, 6.512, 2.516], [5.376, 10.831, 4.727], [9.796, 8.711, 4.207], [1.13, 6.89, 9.061], [10.782, 11.064, 11.174], [10.665, 11.189, 7.69]], "O": [[2.216, 0.61, 7.13], [9.094, 0.862, 4.052], [3.61, 6.741, 0.742], [11.235, 11.207, 5.031], [1.344, 8.409, 3.636], [6.968, 9.521, 8.237], [6.408, 2.853, 3.935], [7.043, 8.814, 3.427], [9.278, 3.661, 3.527], [2.681, 0.903, 4.087], [8.715, 2.162, 1.159], [7.442, 5.999, 1.618], [1.809, 0.509, 9.959], [11.295, 8.643, 6.75], [0.154, 2.638, 1.782], [1.836, 9.39, 1.17], [8.23, 10.268, 5.842], [10.585, 8.143, 0.137], [2.743, 3.621, 3.411], [0.807, 0.074, 2.273], [4.518, 4.16, 1.399], [0.551, 2.824, 10.42], [9.544, 7.482, 8.146], [5.59, 7.111, 9.301], [3.945, 11.043, 1.966], [6.147, 3.291, 7.979], [2.025, 9.526, 8.196], [7.334, 7.752, 6.1], [7.602, 5.036, 9.939], [8.796, 1.815, 9.856], [10.847, 4.608, 7.441], [5.677, 8.95, 0.939], [2.933, 1.957, 0.829], [4.166, 5.283, 7.146], [4.477, 2.468, 6.016], [7.75, 7.726, 10.784], [9.178, 10.313, 1.762], [2.194, 3.375, 7.544], [4.534, 8.208, 6.207], [3.784, 4.327, 9.934], [1.76, 6.802, 6.004], [3.904, 8.797, 3.091], [3.557, 6.145, 3.947], [4.358, 1.627, 9.352], [1.23, 5.278, 1.54], [7.769, 1.553, 6.634], [2.614, 9.975, 5.235], [6.372, 2.913, 11.189], [10.532, 2.407, 5.973], [7.276, 10.86, 10.599], [0.23, 4.804, 4.232], [6.914, 0.361, 2.423]], "Zr": [[11.095, 9.707, 1.324], [0.047, 6.561, 7.385], [3.684, 8.772, 0.642], [4.378, 2.778, 11.033], [6.359, 8.997, 10.104], [8.415, 3.491, 10.848], [8.826, 0.339, 0.196], [8.546, 10.13, 3.693]]}}, "structure_relaxed_by_dft": {"cubic_cell_side_angstrom": 11.307, "positions_angstrom": {"Hf": [[7.973, 2.079, 3.005], [9.821, 4.365, 5.61], [11.124, 7.117, 4.09], [5.6, 10.081, 2.761], [3.113, 5.266, 2.217], [3.886, 0.452, 5.847], [3.286, 10.949, 8.896], [9.116, 6.688, 0.626], [0.956, 10.349, 6.503], [10.708, 4.505, 2.208], [3.102, 7.927, 4.79], [9.227, 8.454, 6.308], [9.541, 0.596, 6.152], [6.587, 3.014, 5.997], [4.1, 3.543, 8.036], [2.364, 10.341, 3.11], [6.063, 9.589, 6.331], [1.037, 1.319, 0.347]], "La": [[5.838, 5.883, 0.019], [7.334, 6.052, 7.884], [7.783, 6.521, 3.907], [3.449, 7.435, 8.297], [0.45, 2.021, 8.266], [1.017, 5.09, 10.545], [0.477, 1.845, 3.886], [6.672, 0.933, 8.728], [11.184, 9.171, 9.333], [4.337, 2.016, 2.916], [2.456, 4.563, 5.508]], "N": [[4.854, 10.961, 7.45], [9.861, 6.474, 5.628], [9.97, 4.846, 0.244], [7.786, 4.612, 5.861], [4.132, 9.409, 10.041], [9.964, 6.509, 2.531], [5.341, 10.821, 4.72], [9.77, 8.686, 4.233], [1.158, 6.859, 9.041], [10.789, 11.036, 11.154], [10.631, 11.132, 7.673]], "O": [[2.19, 0.607, 7.121], [9.074, 0.855, 4.04], [3.601, 6.729, 0.741], [11.208, 11.18, 5.017], [1.328, 8.439, 3.639], [6.967, 9.611, 8.231], [6.391, 2.85, 3.913], [7.003, 8.786, 3.46], [9.3, 3.625, 3.535], [2.652, 0.9, 4.077], [8.713, 2.162, 1.151], [7.436, 5.951, 1.629], [1.802, 0.507, 9.941], [11.298, 8.598, 6.703], [0.164, 2.631, 1.77], [1.819, 9.36, 1.167], [8.207, 10.254, 5.822], [10.582, 8.112, 0.136], [2.738, 3.62, 3.407], [0.794, 0.068, 2.261], [4.542, 4.141, 1.397], [0.55, 2.818, 10.407], [9.559, 7.502, 8.165], [5.613, 7.109, 9.264], [3.927, 11.007, 1.951], [6.145, 3.361, 7.946], [2.041, 9.504, 8.161], [7.308, 7.746, 6.145], [7.635, 5.058, 9.944], [8.815, 1.814, 9.809], [10.794, 4.585, 7.457], [5.671, 8.926, 0.937], [2.94, 1.951, 0.823], [4.146, 5.293, 7.133], [4.453, 2.487, 6.0], [7.731, 7.735, 10.818], [9.154, 10.309, 1.758], [2.183, 3.376, 7.514], [4.514, 8.212, 6.2], [3.785, 4.337, 9.927], [1.725, 6.793, 5.939], [3.886, 8.788, 3.075], [3.573, 6.15, 3.931], [4.331, 1.661, 9.304], [1.243, 5.277, 1.579], [7.748, 1.545, 6.628], [2.606, 9.967, 5.23], [6.392, 2.872, 11.118], [10.527, 2.388, 5.978], [7.268, 10.859, 10.595], [0.219, 4.805, 4.252], [6.861, 0.39, 2.43]], "Zr": [[11.07, 9.672, 1.339], [0.028, 6.542, 7.396], [3.672, 8.774, 0.645], [4.392, 2.78, 11.02], [6.368, 9.002, 10.096], [8.438, 3.483, 10.826], [8.842, 0.349, 0.167], [8.531, 10.1, 3.685]]}}, "run_times": ["melt and quench on the learned potential PET-MAD-S 1.6 (with VASP's single points, to correct its pressure), 6 runs (100 to 103 atoms): 5,540 to 7,752 s each on 4 vCPUs (AMD EPYC, Intel Xeon).", "r²SCAN+rVV10 relaxation in VASP, 6 runs (100 to 103 atoms): 738 to 4,973 s each on 16 vCPUs (AMD EPYC).", "r²SCAN response to a field in VASP, 4 runs (103 atoms): 1,870 to 3,508 s each on 16 vCPUs (AMD EPYC, Intel Xeon).", "r²SCAN+rVV10 force constants in VASP, 4 runs (103 atoms): 678 to 2,569 s each on 16 vCPUs (AMD EPYC, Intel Xeon).", "r²SCAN+rVV10 elastic constants in VASP, 6 runs (100 to 103 atoms): 1,024 to 3,090 s each on 16 vCPUs (AMD EPYC, Intel Xeon).", "HSE06 levels in VASP, 4 runs (103 atoms): 283 to 346 s each on 16 vCPUs (AMD EPYC, Intel Xeon).", "r²SCAN optical spectrum in VASP, 4 runs (103 atoms): 690 to 1,267 s each on 16 vCPUs (AMD EPYC, Intel Xeon)."]}